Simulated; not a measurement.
{"step": "SiF2CH3* → CH3* + SiF2*", "face": "Mo(110)", "about": "Part of a network of reactions for the thermal atomic layer deposition of Mo on itself. The slab was cut from the crystal at rev-vdW-DF2's lattice (a = 3.149 Å), and is 6.7 Å thick, with its lowest 50% of atoms held. In rev-vdW-DF2's tests of this slab with Cl, CO and an adatom, a finer k-mesh than the energies' moved an energy of adsorption by up to 0.03 eV (1.5%), a wider cell (where the site was the same) by 0.02 eV (0.8%), and more held layers by 0.02 eV (0.9%), where the percentages are of those energies' mean size. ", "method": "Plane-wave PAW DFT in our DFT code. rev-vdW-DF2 made the structures and vibrations, from starts that learned potentials proposed, and r²SCAN+rVV10, optB88-vdW and RPBE are single points on those structures. optB88-vdW is close kin to rev-vdW-DF2, so their agreement shows little, and RPBE has no dispersion, so it binds large fragments too weakly. A star marks what is adsorbed. Each fragment is alone in its cell on a clean face, where a film that grows is crowded and rough. Energies are electronic, with no zero-point energy unless they say so. The slab is Mo64, with its lowest 32 atoms held, in a cell of 1.12 nm² by 25 Å, with a dipole correction. Its k-mesh is 2×2 shifted for structures and 3×3 for energies, which are extrapolated from a Gaussian smearing of 0.2 eV. Each energy had a search for lower electronic states. rev-vdW-DF2's also tested for a magnet, and the other methods have spin only where it found one. Wavenumbers are with the slab held still, so by the reduced mass the stretch of a bond to one of its atoms is too low, by up to about half where that atom is much the lighter. Reactants and products are each at their lowest found, and apart, from runs that aren't among those timed here. Atoms count as bonded within 1.22 times the sum of their covalent radii plus 0.1 Å, and hollows of different stacking aren't told apart.", "search": "The learned potential PET-MAD began 18 scans and 40 guesses with the bonds half made, and refined the lowest, which it also tried at 24 other places. Another learned potential climbed from 32 copies of the lowest tops. DFT tried 4 of the lowest paths, and a lower one may exist. Moves between sites and conformers are taken to be faster than the step. One calculator jumped between all these structures, which is the likely cause of any warning on its trajectory's energy.", "known_errors": ["Against 15 barriers of small molecules on Ru, Rh, Ir and NiAl, derived from measurements (three are those of functionals that match molecular beams, one of them RPBE), the mean absolute error was 0.41 eV (46% of the mean size) in rev-vdW-DF2, 0.50 (55%) in r²SCAN+rVV10, 0.35 (39%) in optB88-vdW and 0.16 (18%) in RPBE. On average rev-vdW-DF2 put the 7 from the gas 0.56 eV (77%) too low, the 5 splittings on the surface 0.29 eV (31%) too low and the 3 recombinations 0.28 eV (22%) too high. In rev-vdW-DF2, 29 differences between them of over 0.2 eV (0.87 on average) were 58% off, and 86% had the right sign. So rev-vdW-DF2 missed our pass mark (0.2 eV and 25%, with differences under 50% off and 85% right in sign). RPBE met it. Trends between faces are barely tested. No measured case had a halogen, a precursor or a large ligand, or was on Mo or a silicide.", "A random 162 steps were searched again on PET-MAD alone, about three times as hard and from another seed. In rev-vdW-DF2 its top was over 0.1 eV lower (about 14% of a typical barrier) in 24, and that much higher in 11. Only 10 of the lower ones were converged saddles that lead to the products, and those were at most 0.5 eV lower.", "As a test of the program alone, VASP made r²SCAN+rVV10 single points on the same structures for 1099 steps of smaller fragments without spin. Its barriers differed from our DFT code's by a mean 0.004 eV (0.6% of their mean size), and by at most 0.03."], "outcome": "The top is a saddle that was converged on DFT's forces, with a negative curvature along its mode. DFT relaxations from its two sides gave the structures before and after it. Those could stop at 0.05 eV/Å, so either may be a shelf and no true minimum.", "top_above_the_reactants_eV": {"rev-vdW-DF2": 0.55, "r²SCAN+rVV10": 0.57, "optB88-vdW": 0.66, "RPBE": 0.76, "range": "0.21 eV, 33% of their mean size (0.11 eV without RPBE)"}, "reaction_energy_eV": {"rev-vdW-DF2": -0.14, "r²SCAN+rVV10": -0.14, "optB88-vdW": -0.02, "RPBE": 0.05, "range": "0.19 eV, of values near zero (0.12 eV without RPBE)", "signs": "differ, but only by RPBE's"}, "rates": {"about": "By transition-state theory, at kT/h over the highest in free energy of the top and the two sides, with no tunnelling, diffusion or count of equivalent paths. Where two fragments meet, a constant is per site, and is to be multiplied by both coverages. The adsorbate's atoms vibrate harmonically on a rigid slab, with imaginary modes and those under 50 cm⁻¹ raised to that, which understates the entropy of what is loosely bound.", "°C": [200, 300, 400], "forward": {"rev-vdW-DF2_zero_point_change_to_the_top_eV": -0.06, "rev-vdW-DF2_prefactor_over_the_top_at_300_°C_per_s": "1.2e+12", "log10_rate_constant_per_s": {"rev-vdW-DF2": [6.9, 7.8, 8.5], "r²SCAN+rVV10": [6.7, 7.6, 8.3], "optB88-vdW": [5.7, 6.8, 7.6], "RPBE": [4.6, 5.9, 6.9], "range": [2.3, 1.9, 1.6], "range_without_RPBE": [1.2, 1.0, 0.9]}}, "backward": {"rev-vdW-DF2_zero_point_change_to_the_top_eV": 0.02, "rev-vdW-DF2_prefactor_over_the_top_at_300_°C_per_s": "2.6e+12", "log10_rate_constant_per_s": {"rev-vdW-DF2": [4.8, 6.2, 7.1], "r²SCAN+rVV10": [4.6, 6.0, 6.9], "optB88-vdW": [5.0, 6.3, 7.2], "RPBE": [4.6, 6.0, 6.9], "range": [0.4, 0.3, 0.3], "range_without_RPBE": [0.4, 0.3, 0.3]}}}, "in_rev-vdW-DF2": {"apart": {"SiF2CH3*": "Si to 3 Mo; F to 1 Mo (×2)", "CH3*": "C to 3 Mo", "SiF2*": "Si to 3 Mo; F to 1 Mo"}, "along_the_path": {"before": {"eV_against_the_top_on_the_structures_mesh": -0.38, "parting_C1–Si5_Å": 1.9, "bonded": "Si to 3 Mo; F to 1 Mo"}, "top": {"eV_against_the_top_on_the_structures_mesh": 0.0, "parting_C1–Si5_Å": 2.33, "bonded": "C to 2 Mo; H to 1 Mo; Si to 3 Mo; F to 1 Mo"}, "after": {"eV_against_the_top_on_the_structures_mesh": -0.41, "parting_C1–Si5_Å": 3.3, "bonded": "C to 3 Mo; H to 1 Mo; Si to 3 Mo"}}, "at_the_top": {"bonds_to_the_slab_Å": {"C1–Mo(s)": [2.38, 2.57], "H4–Mo(s)": [2.06], "Si5–Mo(s)": [2.48, 2.58, 2.86], "F6–Mo(s)": [2.51]}, "own_bonds_Å": {"C1–H2": 1.11, "C1–H3": 1.11, "C1–H4": 1.15, "C1–Si5": 2.33, "Si5–F6": 1.67, "Si5–F7": 1.61}, "bader_charge_e": -0.69, "bader_charges_e": {"C1": -0.53, "H2": 0.01, "H3": 0.06, "H4": -0.04, "Si5": 1.54, "F6": -0.87, "F7": -0.86}, "work_function_eV": {"clean": 4.84, "with_it": 4.88}, "d_band_centre_of_the_bonded_atoms_when_clean_eV": -0.21, "largest_move_of_a_slab_atom_Å": 0.07, "wavenumbers_cm-1": "173i 69 95 119 160 191 231 255 304 344 374 582 677 767 837 1180 1356 1448 2457 2813 2884", "structure_Å": "C1 0.00 0.00 2.07; H2 0.87 0.68 2.23; H3 -0.40 -0.06 3.11; H4 0.43 -1.06 2.02; Si5 -2.31 0.34 2.07; F6 -2.41 -1.28 2.49; F7 -2.38 1.02 3.53; Mo(s) 0.17 -1.56 0.03; Mo(s) -0.81 0.99 0.06; Mo(s) -2.64 -1.62 0.01; Mo(s) -3.56 1.03 0.04"}}, "run_times": ["a search for a fragment's poses with the learned potential PET-MAD (71 atoms): 281 s on 16 vCPUs (AMD EPYC).", "a search for a step's saddles with the learned potential PET-MAD (71 atoms): 1,083 s on 16 vCPUs (Intel Xeon).", "rev-vdW-DF2 search for a saddle and its ends in our DFT code, with the learned potential PET-MAD choosing the steps, 2 runs (71 atoms): 536 to 1,284 s each on 16 vCPUs (AMD EPYC).", "rev-vdW-DF2 relaxation of a slab in our DFT code (64 atoms): 29 s on 16 vCPUs (AMD EPYC).", "rev-vdW-DF2 single point on a slab in our DFT code, with a search for lower electronic states, 3 runs (64 to 71 atoms): 20 to 339 s each on 16 vCPUs (AMD EPYC).", "r²SCAN+rVV10 single point on a slab in our DFT code, with a search for lower electronic states, 2 runs (64 to 71 atoms): 166 to 315 s each on 16 vCPUs (AMD EPYC, Intel Xeon).", "optB88-vdW single point on a slab in our DFT code, with a search for lower electronic states, 2 runs (64 to 71 atoms): 41 to 71 s each on 16 vCPUs (AMD EPYC).", "RPBE single point on a slab in our DFT code, with a search for lower electronic states, 2 runs (64 to 71 atoms): 45 s each on 16 vCPUs (AMD EPYC).", "searches for saddles and their ends with a learned potential, and not DFT (71 atoms): 18 s on one shared H100.", "rev-vdW-DF2 force constants of an adsorbate by finite differences in our DFT code, 2 runs (71 atoms): 411 to 489 s each on 16 vCPUs (AMD EPYC, Intel Xeon)."]}